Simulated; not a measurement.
{"formula": "CaGaAlS4", "space_group": "Cmcm", "property": "elastic stiffness", "method": {"name": "r²SCAN, from the stresses under strains of about 1% with the atoms relaxed, at 0 K", "program": "dft", "known_error": "In our tests of r²SCAN on semiconductors and insulators without moments, the bulk modulus was typically 6% from the measured one (167 crystals), and the shear modulus 4%, mostly too high (57)."}, "notes": ["The constants are the independent ones, in Voigt's notation, with x along a and y in the plane of a and b.", "The first three moduli are a polycrystal's, as Hill's means of Reuss's and Voigt's bounds, and they give the sound speeds and the Debye temperature. The hydrostatic bulk modulus is a single crystal's, in the limit of zero pressure. The minimum conductivity is Cahill's estimate of what vibrations alone would carry in the same solid fully disordered, at high temperature, and isn't the crystal's.", "An elastically stable crystal can still have unstable vibrations.", "The remaining notes are on the crystal's structure and ground state.", "The gap in r²SCAN is typically 20 to 30% too narrow, by our tests."], "caution": "Some of these results are doubtful; see the notes after them.", "structure": {"cell": {"a": 7.548, "b": 11.313, "c": 7.469}, "sites": [["Ca", "4a", 0, 0, 0], ["Ga", "4c", 0, 0.3591, 0.25], ["Al", "4c", 0, 0.6378, 0.25], ["S", "8f", 0, 0.2481, 0.5028], ["S", "8g", 0.2218, 0.5009, 0.25]], "relaxed_in": "r²SCAN", "starting_structure": "a calculated one from the Alexandria database"}, "values": {"bulk_modulus_GPa": 60.2, "shear_modulus_GPa": 19.4, "young_modulus_GPa": 52.5, "poisson_ratio": 0.35, "elastically_stable": true, "elastic_constants_GPa": {"C11": 108, "C12": 24.8, "C13": 24.0, "C22": 126, "C23": 40.6, "C33": 134, "C44": 5.0, "C55": 15.5, "C66": 14.6}, "density_g_per_cm3": 2.76, "hydrostatic_bulk_modulus_GPa": 59.6, "bulk_modulus_bounds_GPa": [59.6, 60.7], "shear_modulus_bounds_GPa": [13.2, 25.6], "universal_anisotropy_index": 4.7, "bulk_over_shear_modulus": 3.1, "young_moduli_along_x_y_z_GPa": [101, 111, 118], "linear_compressibilities_along_x_y_z_per_TPa": [7.06, 5.05, 4.68], "longitudinal_sound_speed_km_per_s": 5.58, "transverse_sound_speed_km_per_s": 2.65, "mean_sound_speed_km_per_s": 2.98, "debye_temperature_K": 313, "minimum_lattice_thermal_conductivity_W_per_m_K": 0.75}, "ground_state": {"method": "r²SCAN", "program": "dft", "energy_above_hull_meV_per_atom": 54, "magnetic_order": "none"}, "notes_on_the_results": {"notes": ["The crystal is so anisotropic that its polycrystal's shear modulus, and what follows from that, is only a rough guide."]}, "run_times": {"this_property": ["r²SCAN relaxation in a fixed cell for the elastic constants, 7 runs (14 atoms, 60 k-points): from 9 s (2 steps) to 14 s (5 steps) on 16 vCPUs (AMD EPYC), summing to 89 s."]}}